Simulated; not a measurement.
{"formula": "Rb2SmErS4", "space_group": "P2/m", "property": "effective masses", "method": {"name": "r²SCAN+rVV10 without spin–orbit coupling or phonons, as the bare bands' conductivity masses, averaged over each edge's carriers at 300 K", "program": "Our DFT code and BoltzTraP2 26.3.1", "known_error": "We have no test with 4f electrons in the core, and in our tests against HSE06 with spin–orbit coupling, r²SCAN's mean masses were 8% off for the electrons of 12 semiconductors and 13% off for the holes of nine, which were mostly too light."}, "notes": ["A carrier's mass is the harmonic mean over directions.", "The distance to the next band is the least at one k-point, among the states within 0.1 eV of the edge.", "Real 4f levels, which are left out, can lie within the gap, and then take the place of a band edge.", "The remaining notes are on the crystal's structure and ground state.", "Sm and Er are calculated as trivalent, with their 4f electrons held in the core, so those moments and levels are left out. Their PAW files are pslibrary's, regenerated with an added f projector that was set by agreement with VASP.", "Sm's empty 4f level may really lie below the conduction band, and narrow the gap.", "The gap in r²SCAN+rVV10 is usually too narrow, unless a real 4f level lies inside it."], "values": {"electron_mass_mₑ": 0.56, "electron_masses_by_direction_mₑ": {"along b": 0.48, "at 5° from a": 0.54, "at 5° from the normal to the ab plane": 0.71}, "electron_density_of_states_mass_mₑ": 1.2, "effective_density_of_conduction_states_at_300_K_per_cm3": 3.1e+19, "conduction_bottom_at": "Γ", "distance_to_the_next_conduction_band_eV": 0.01, "hole_mass_mₑ": 0.88, "hole_masses_by_direction_mₑ": {"along a": 0.63, "along b": 0.63, "normal to the ab plane": 4.1}, "hole_density_of_states_mass_mₑ": 1.7, "effective_density_of_valence_states_at_300_K_per_cm3": 5.7e+19, "valence_top_at": "Γ", "distance_to_the_next_valence_band_eV": 0.0}, "structure": {"cell": {"a": 7.043, "b": 4.064, "c": 7.968, "beta": 107.12}, "sites": [["Rb", "1a", 0, 0, 0], ["Rb", "1e", 0.5, 0.5, 0], ["Sm", "1f", 0, 0.5, 0.5], ["Er", "1g", 0.5, 0, 0.5], ["S", "2m", 0.2392, 0, 0.6962], ["S", "2n", 0.2757, 0.5, 0.3067]], "relaxed_in": "r²SCAN+rVV10", "starting_structure": "a calculated one from the Alexandria database"}, "ground_state": {"method": "r²SCAN+rVV10", "program": "our DFT code", "energy_above_hull_meV_per_atom": 4, "magnetic_order_without_4f_moments": "none"}, "notes_on_the_results": {"notes": ["Two bands meet at the valence top, to within 5 meV."]}, "run_times": {"this_property": ["Our DFT code, r²SCAN+rVV10 single point with band energies, 5 runs (8 atoms, 48 k-points): from 6 s (bands at 260 k-points) to 14 s (bands at 320 k-points) on 16 vCPUs (Intel Xeon), summing to 53 s.", "Our DFT code, r²SCAN+rVV10 single point with band energies (8 atoms, 48 k-points, bands at 37 k-points): 28 s on 4 vCPUs (Intel Xeon).", "BoltzTraP2, band interpolation and Boltzmann transport (8 atoms, 5 bands, 628 irreducible k-points): 31 s on 4 vCPUs (AMD EPYC).", "Together these used 18 vCPU-minutes."]}}